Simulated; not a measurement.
{"formula": "Ca4MnFe3O10", "space_group": "P2_1/c", "property": "altermagnetism and spin splitting", "method": {"name": "r²SCAN+U (U = 1.7 eV on Mn and 2.5 eV on Fe)", "program": "dft", "known_error": "Its classing of a given order agreed with a second analysis for all 137 antiferromagnets in our tests, and r²SCAN overstated the largest splitting by 40% in the one metal that we set against photoemission (Yang et al., arXiv:2405.12575)."}, "notes": ["The remaining notes are on the crystal's structure and ground state.", "In our tests on oxides, the gap in r²SCAN with a U missed measured ones by 0.5 eV on average, and was about as often too wide as too narrow.", "r²SCAN+U can choose the wrong magnetic order, or give one to a crystal that really has none."], "values": {"is_altermagnet": true, "largest_spin_moment_within_a_sphere_μB": 3.93, "wave_type": "d", "mean_splitting_in_the_top_1_eV_of_filled_states_eV": 0.02, "mean_splitting_in_the_bottom_1_eV_of_empty_states_eV": 0.011, "largest_splitting_in_those_filled_states_eV": 0.092, "is_clearly_below_other_sorts_of_order": true, "best_other_order_less_best_altermagnet_meV_per_magnetic_atom": 12}, "structure": {"cell": {"a": 5.524, "b": 5.382, "c": 15.967, "beta": 110.1}, "sites": [["Ca", "4e", 0.0879, 0.0291, 0.6098], ["Ca", "4e", 0.3716, 0.0255, 0.8905], ["Mn", "2a", 0, 0, 0], ["Fe", "2d", 0.5, 0, 0.5], ["Fe", "4e", 0.3134, 0.553, 0.7523], ["O", "4e", 0.0636, 0.0371, 0.1473], ["O", "4e", 0.2371, 0.7312, 0.0171], ["O", "4e", 0.2843, 0.2221, 0.0167], ["O", "4e", 0.297, 0.0251, 0.3639], ["O", "4e", 0.3734, 0.5966, 0.2496]], "relaxed_in": "r²SCAN+U (U = 1.7 eV on Mn and 2.5 eV on Fe)", "starting_structure": "a calculated one from the Materials Project"}, "ground_state": {"method": "r²SCAN+U", "program": "dft", "energy_above_hull_meV_per_atom": 3, "magnetic_order": "antiferromagnetic"}, "notes_on_the_results": {"notes": ["In the calculated order, spins are opposed in all of the Fe2–Fe2 pairs at 3.41 Å and in all of the Fe1–Fe2 pairs at 3.74 Å. An element's sites are numbered as they come in the structure. The real crystal's pattern can be another.", "It is an altermagnet, of d-wave type. No translation or inversion takes one spin's atoms to the other's, but a twofold screw rotation does. So the two spins' bands are split, with a sign that changes across two surfaces through Γ. Of the orders that were searched, the best that isn't an altermagnet lies 12 meV per Mn or Fe atom higher. That compares the best order of each sort on the structure and k-points of the search's rougher runs, and so leaves out what each gains by relaxing. An order that alternates from cell to cell is no altermagnet. For each of the 7 distinct ways to double the cell, the one that is most like this order was also run, with no atom moved from this order's own relaxed structure. The lowest of those, which alternates across the (100) planes, lies 14 meV per Mn or Fe atom higher. The energy that is given for the best other order counts the lowest of the doubled cells too.", "The splittings leave out spin–orbit coupling, and are between each band and the same band of the other spin at its k-point. A mean splitting is over a mesh of 251 k-points that is skewed to keep off the planes where symmetry allows no splitting. The largest splitting found in the top 1 eV of the filled states is 0.092 eV, between −1.09 and −1.00 eV from the valence top, at a point near k = (0.32, 0.3, −0.19). Bands are paired in order of energy, which understates a splitting where they cross. Here k is in the reciprocal axes of the conventional cell."]}, "run_times": {"this_property": ["r²SCAN+U single point with band energies (36 atoms, 100 k-points, bands at 125 k-points, spin-polarised): 2.2 min on 16 vCPUs (AMD EPYC).", "r²SCAN+U single point, 8 runs (spin-polarised): from 50 s (36 atoms, 64 k-points) to 1.8 min (72 atoms, 32 k-points) on 16 vCPUs, summing to 11 min.", "Together these used 3.5 vCPU-hours."]}}